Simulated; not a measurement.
{"formula": "K3Fe(CN)6", "space_group": "P2_1/c", "property": "Bader charges", "method": {"name": "r²SCAN, with Bader's analysis of the density", "program": "our DFT code", "known_error": "In our tests on over 100 crystals, our DFT code's and VASP's mean charges of an element differed by 0.01 e in the median, and by about 0.3 e at most, in perchlorates, where our DFT code's match a calculation with all the electrons."}, "notes": ["A Bader charge is not an oxidation state: in a salt it's usually smaller, and in an alloy it also counts how the atoms share the space.", "Our own script averages the atoms' charges, and gives any maximum of the density on a bond between two like atoms of a non-metal or metalloid to those atoms.", "The remaining notes are on the crystal's structure and ground state.", "r²SCAN can choose the wrong magnetic order, or give one to a crystal that really has none."], "caution": "The crystal's structure or ground state is in some doubt; see the notes after the results.", "values": {"mean_charges_e": {"K": 0.89, "Fe": 1.22, "C": 0.82, "N": -1.47}, "mean_basin_volumes_Å3": {"K": 21.6, "Fe": 7.8, "C": 11.4, "N": 24.5}}, "structure": {"cell": {"a": 7.063, "b": 10.373, "c": 8.297, "beta": 106.69}, "sites": [["K", "2a", 0, 0, 0], ["K", "4e", 0.4982, 0.2307, 0.8791], ["Fe", "2c", 0, 0, 0.5], ["C", "4e", 0.1209, 0.1665, 0.5342], ["C", "4e", 0.1875, 0.5511, 0.2065], ["C", "4e", 0.185, 0.5578, 0.8858], ["N", "4e", 0.2006, 0.234, 0.0561], ["N", "4e", 0.2984, 0.5814, 0.3341], ["N", "4e", 0.2956, 0.5921, 0.8141]], "relaxed_in": "r²SCAN", "starting_structure": "a measured one from the Crystallography Open Database"}, "ground_state": {"method": "r²SCAN", "program": "our DFT code", "energy_above_hull_meV_per_atom": 118, "magnetic_order": "ferromagnetic", "kind_of_order_is_decided_in_this_method": false}, "notes_on_the_results": {"notes": ["The remaining notes are on the crystal's structure and ground state.", "The magnetic order is undecided, since the lowest states are too close to rank with confidence.", "Without a U, the gap in r²SCAN of a compound with moments on an open d shell can be several times too narrow."]}, "run_times": {"this_property": ["Our DFT code, r²SCAN single point with Bader charges (32 atoms, 72 k-points, spin-polarised): 6.8 min on 16 vCPUs (AMD EPYC)."]}}